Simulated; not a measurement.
{"material": "amorphous SiO₂/largely crystalline HfO₂ with an oxide layer of 50% Ga and 50% Sr", "family": "dipole layers between amorphous silica and largely crystalline hafnia", "design": {"dopant": "Sr", "codopant": "Ga", "share": 50}, "added_cations_1e14_per_cm2": {"Ga": 3.63, "Sr": 3.63}, "method": "Learned potentials made this structure. NEP89 quenched the two films, and PET-MAD relaxed them, and then, with every mass set to 25 u, melted the middle of the stack at 5000 K, held it at 3200 K for 4.5 ps, cooled it to 1400 K in 9 ps and then to 100 K, and relaxed it. r²SCAN at 500 eV (PAW, Γ point, dipole correction) then relaxed it for up to 12 steps, towards 0.12 eV/Å. Atoms tagged 0 stayed where the potentials put them, and those tagged 2 moved as one body. The undoped stacks' and crystalline oxides' values were calculated beforehand in the DFT code, with the same PAW files. A threshold shift is the vacuum step of a blank, which is the same stack with a layer of HfO₂, less this stack's.", "check_against_measurements": "This method missed its check: for six elements, differences between mean shifts were 0.32 V off, where 0.25 was allowed and predicting no change gives 0.44. That supports a large change's direction, and not its size. The other quantities are unchecked. No measured shift was compared for Ga. Measured with Sr alone, in other stacks: the most negative of five caps of unknown dose (Kirsch et al., Applied Physics Letters, 2008), whose shifts were 0.25 to 0.6 V in size (Sivasubramani et al., VLSI Symposium 2007).", "limits": "There is no silicon channel, gate metal or fixed charge, and the layer was put at the interface by hand. The potentials have no explicit long-range electrostatics. PET-MAD's energies favour large dipoles more than r²SCAN's do, so it probably exaggerates differences between layers. The slab's free faces can set its gap. The melt's height is fixed by an assumed volume for each oxide, which the added thickness mostly repeats.", "note": "This is one small glass. Its step scatters from glass to glass by 0.6 to 1.2 V, depending on the layer, so only the mean of many is a prediction. A state's shares are as the DFT code divides it among the atoms, and another division would give other shares.", "zero_of_the_shifts": "The blank only adds HfO₂ to HfO₂, which should shift nothing, yet its vacuum step lies 0.26 ± 0.05 V from that of the stack with no layer, for an unknown cause. So the zero of these shifts is unsure by about that much, and those from the blank were mostly more negative than the measured ones.", "threshold_shift_of_all_cells_V": {"mean": -0.615, "standard_error": 0.08, "cells": 128, "mean_from_the_stack_with_no_layer": -0.35}, "r2SCAN": {"vacuum_step_hafnia_less_silica_eV": -1.774, "slab_gap_eV": 3.232, "highest_filled_state_shares": {"Si": 0.0, "O": 0.95, "Hf": 0.01, "Sr": 0.02, "Ga": 0.02}, "lowest_empty_state_shares": {"Si": 0.0, "O": 0.4, "Hf": 0.59, "Sr": 0.0, "Ga": 0.0}, "threshold_shift_V": 0.294, "largest_force_left_eV_per_angstrom": 0.096, "dopants": {"Ga": {"effective_coordination_number": 4.17, "oxygen_bond_angstrom": 1.887, "share_of_its_oxygens_on_Si": 0.2, "share_of_its_oxygens_on_Hf": 0.67}, "Sr": {"effective_coordination_number": 5.29, "oxygen_bond_angstrom": 2.569, "share_of_its_oxygens_on_Si": 0.48, "share_of_its_oxygens_on_Hf": 0.52}}, "Si_O_Si_bridges": 43, "oxygens_on_one_Si": 10, "O_O_bonds": 0}, "structure_from_the_learned_potentials": {"cell_angstrom": [10.5, 10.5, 29.0], "elements": "Si O Si O O O O O O Si O O Si O O O Si O O O Si O O O Si O O O O O Si O Si Si Si Si Si Si O O O O O Si Si O O O Si O O Si O Si Si O O Si O Si O O O O Si O O O O O Si O O Hf O O O O O O O O Hf Hf O Hf O O Hf O O O O O O O O O Hf Hf Hf Hf Hf Hf Hf O Hf O O O O O Hf Hf Hf Hf O O O Hf O O O Hf O O O Hf O O O O O Hf Hf O O O O Hf O Hf O O Sr O O O O Sr O Sr O Ga Ga O O Ga Sr O O Ga", "tags": "001010011000010001111111000001010000111000110110110101100110010001101110211221221112112121212112221212111221111211212211222211222212122112121221111111111111111111", "positions_angstrom": [[4.132, 8.754, 6.025], [2.688, 8.373, 5.323], [10.281, 9.384, 12.369], [7.721, 10.191, 6.386], [8.886, 8.488, 12.291], [3.812, 10.216, 6.633], [1.936, 1.716, 6.143], [3.914, 2.964, 10.187], [3.756, 8.727, 12.457], [5.612, 3.394, 6.737], [0.353, 2.418, 8.233], [10.269, 0.332, 6.739], [8.254, 7.881, 8.56], [9.304, 2.594, 10.446], [8.756, 3.938, 7.995], [3.432, 5.638, 8.443], [9.342, 2.672, 8.826], [1.91, 2.088, 11.172], [2.061, 6.248, 12.641], [7.931, 0.229, 10.897], [3.994, 9.14, 10.898], [7.559, 6.028, 12.266], [8.568, 1.843, 12.845], [1.433, 6.333, 10.077], [0.407, 1.832, 6.695], [3.043, 1.366, 8.413], [9.001, 9.326, 8.543], [4.945, 4.82, 6.313], [0.233, 7.231, 5.644], [0.896, 8.412, 11.716], [9.237, 6.753, 6.083], [3.4, 8.055, 9.836], [8.638, 3.799, 6.368], [2.546, 6.866, 9.068], [3.883, 5.871, 6.888], [1.753, 7.31, 6.17], [1.018, 6.793, 11.575], [7.235, 1.456, 13.773], [3.396, 0.139, 10.616], [9.83, 2.774, 5.868], [2.514, 5.866, 5.993], [5.71, 3.415, 8.341], [2.439, 0.807, 13.557], [2.216, 2.263, 12.79], [7.04, 8.724, 6.167], [4.596, 1.888, 15.642], [10.456, 9.937, 13.88], [8.46, 1.379, 8.349], [5.476, 3.134, 9.912], [10.317, 0.261, 11.486], [4.424, 7.41, 6.913], [8.615, 7.054, 11.568], [5.634, 8.903, 5.363], [6.026, 5.482, 11.948], [9.064, 1.269, 11.395], [9.16, 6.843, 7.706], [8.917, 5.226, 5.655], [3.016, 1.609, 10.047], [8.106, 7.313, 10.052], [3.354, 1.25, 6.844], [6.888, 8.104, 7.688], [9.995, 6.166, 11.683], [7.098, 3.296, 6.072], [4.581, 2.198, 6.333], [8.854, 0.055, 7.499], [3.465, 3.192, 13.21], [6.122, 0.718, 12.736], [1.863, 7.658, 7.79], [10.122, 6.74, 14.518], [5.028, 6.642, 11.512], [6.35, 0.365, 11.134], [8.114, 7.74, 5.42], [9.091, 1.494, 23.623], [6.584, 5.124, 17.988], [1.441, 8.163, 16.162], [6.282, 1.492, 23.673], [9.092, 4.996, 23.62], [7.736, 3.482, 17.843], [1.352, 3.243, 21.861], [3.847, 8.493, 23.624], [5.344, 8.43, 19.993], [10.261, 4.659, 19.331], [3.916, 6.824, 13.261], [10.386, 10.241, 23.249], [2.233, 3.124, 18.133], [8.906, 3.164, 19.462], [3.842, 1.499, 23.619], [7.905, 1.478, 20.041], [7.719, 1.494, 22.15], [10.247, 1.658, 18.924], [3.883, 6.742, 21.664], [0.776, 2.661, 13.528], [9.098, 8.495, 23.623], [2.704, 1.46, 20.133], [4.666, 7.755, 14.952], [3.839, 4.996, 23.624], [6.281, 4.992, 23.674], [3.877, 3.25, 21.664], [4.805, 3.54, 14.695], [5.136, 6.743, 23.25], [6.587, 8.531, 18.464], [2.471, 4.994, 22.148], [1.395, 5.08, 18.231], [9.198, 6.57, 19.549], [4.105, 6.74, 19.56], [6.602, 3.244, 21.86], [10.389, 6.743, 23.245], [5.35, 4.838, 16.344], [7.911, 10.007, 17.907], [5.008, 1.701, 19.105], [0.489, 6.954, 18.788], [9.128, 3.242, 21.666], [1.658, 8.525, 18.068], [3.738, 3.133, 19.567], [7.719, 4.994, 22.149], [4.042, 10.391, 19.433], [9.131, 10.242, 21.666], [1.032, 4.994, 23.671], [0.715, 5.04, 16.445], [9.121, 10.382, 19.453], [1.032, 1.492, 23.677], [6.288, 8.495, 23.675], [6.605, 10.242, 21.858], [5.132, 3.244, 23.247], [7.915, 6.765, 17.975], [2.929, 6.584, 17.826], [6.607, 6.745, 21.863], [5.139, 10.242, 23.248], [1.355, 10.244, 21.861], [3.882, 10.24, 21.667], [8.182, 8.457, 19.994], [9.132, 6.745, 21.663], [5.396, 6.974, 17.821], [2.474, 8.494, 22.15], [2.468, 1.494, 22.15], [5.116, 4.819, 19.296], [7.833, 5.023, 19.995], [1.358, 6.745, 21.856], [2.696, 5.079, 20.019], [10.382, 3.242, 23.25], [10.478, 9.47, 18.386], [7.724, 8.494, 22.151], [1.039, 8.492, 23.673], [2.788, 8.433, 19.873], [9.6, 4.549, 13.818], [2.495, 10.463, 18.064], [2.997, 5.812, 15.018], [7.494, 0.464, 14.987], [6.148, 4.239, 10.896], [6.484, 1.382, 17.1], [5.357, 5.199, 13.416], [9.484, 9.077, 15.871], [5.2, 9.833, 17.827], [1.306, 1.448, 17.832], [0.832, 0.986, 14.485], [6.688, 2.93, 14.199], [5.608, 9.496, 10.722], [1.205, 6.476, 15.337], [4.373, 10.177, 14.53], [6.036, 1.658, 10.231], [0.5, 1.004, 16.236], [4.25, 6.497, 16.268]]}, "structure_after_r2SCAN": {"cell_angstrom": [10.5, 10.5, 29.0], "elements": "Si O Si O O O O O O Si O O Si O O O Si O O O Si O O O Si O O O O O Si O Si Si Si Si Si Si O O O O O Si Si O O O Si O O Si O Si Si O O Si O Si O O O O Si O O O O O Si O O Hf O O O O O O O O Hf Hf O Hf O O Hf O O O O O O O O O Hf Hf Hf Hf Hf Hf Hf O Hf O O O O O Hf Hf Hf Hf O O O Hf O O O Hf O O O Hf O O O O O Hf Hf O O O O Hf O Hf O O Sr O O O O Sr O Sr O Ga Ga O O Ga Sr O O Ga", "tags": "001010011000010001111111000001010000111000110110110101100110010001101110211221221112112121212112221212111221111211212211222211222212122112121221111111111111111111", "positions_angstrom": [[4.132, 8.754, 6.025], [2.688, 8.373, 5.323], [10.159, 9.274, 12.238], [7.721, 10.191, 6.386], [8.772, 8.367, 12.244], [3.812, 10.216, 6.633], [1.936, 1.716, 6.143], [3.903, 2.9, 10.242], [3.71, 8.556, 12.4], [5.612, 3.394, 6.737], [0.353, 2.418, 8.233], [10.269, 0.332, 6.739], [8.254, 7.881, 8.56], [9.256, 2.555, 10.449], [8.756, 3.938, 7.995], [3.432, 5.638, 8.443], [9.342, 2.672, 8.826], [1.784, 1.983, 11.045], [1.853, 6.206, 12.647], [7.859, 0.146, 10.802], [3.966, 9.083, 10.882], [7.441, 5.93, 12.202], [8.459, 1.681, 12.785], [1.45, 6.235, 10.042], [0.407, 1.832, 6.695], [3.043, 1.366, 8.413], [9.001, 9.326, 8.543], [4.945, 4.82, 6.313], [0.233, 7.231, 5.644], [0.754, 8.309, 11.552], [9.237, 6.753, 6.083], [3.362, 8.052, 9.807], [8.638, 3.799, 6.368], [2.546, 6.866, 9.068], [3.883, 5.871, 6.888], [1.753, 7.31, 6.17], [0.882, 6.69, 11.477], [7.091, 1.255, 13.65], [3.407, 0.102, 10.644], [9.83, 2.774, 5.868], [2.514, 5.866, 5.993], [5.71, 3.415, 8.341], [2.256, 0.638, 13.432], [2.033, 2.096, 12.674], [7.04, 8.724, 6.167], [4.448, 1.622, 15.464], [10.329, 9.752, 13.762], [8.46, 1.379, 8.349], [5.453, 3.002, 9.864], [10.229, 0.164, 11.387], [4.424, 7.41, 6.913], [8.505, 6.939, 11.508], [5.634, 8.903, 5.363], [5.949, 5.294, 11.862], [8.984, 1.181, 11.319], [9.16, 6.843, 7.706], [8.917, 5.226, 5.655], [2.996, 1.557, 10.034], [8.005, 7.267, 10.012], [3.354, 1.25, 6.844], [6.888, 8.104, 7.688], [9.876, 6.044, 11.521], [7.098, 3.296, 6.072], [4.581, 2.198, 6.333], [8.854, 0.055, 7.499], [3.274, 3.027, 13.078], [5.97, 0.662, 12.56], [1.863, 7.658, 7.79], [9.875, 6.412, 14.327], [4.885, 6.374, 11.366], [6.272, 0.254, 10.995], [8.114, 7.74, 5.42], [8.832, 1.035, 23.308], [6.392, 4.685, 17.769], [1.285, 7.771, 15.831], [6.023, 1.032, 23.358], [8.833, 4.537, 23.305], [7.515, 3.046, 17.565], [1.093, 2.783, 21.546], [3.588, 8.033, 23.309], [5.103, 8.03, 19.718], [10.012, 4.218, 18.94], [3.806, 6.596, 13.124], [10.127, 9.782, 22.934], [2.032, 2.721, 17.834], [8.691, 2.705, 19.174], [3.583, 1.04, 23.304], [7.653, 1.02, 19.713], [7.461, 1.034, 21.835], [10.047, 1.207, 18.741], [3.624, 6.282, 21.349], [0.582, 2.477, 13.385], [8.839, 8.035, 23.308], [2.425, 1.015, 19.798], [4.527, 7.453, 14.829], [3.58, 4.537, 23.309], [6.022, 4.533, 23.359], [3.618, 2.79, 21.349], [4.655, 3.277, 14.524], [4.877, 6.284, 22.934], [6.363, 8.105, 18.192], [2.212, 4.535, 21.833], [1.176, 4.656, 17.879], [8.985, 6.118, 19.232], [3.862, 6.308, 19.283], [6.343, 2.784, 21.545], [10.13, 6.284, 22.93], [5.151, 4.483, 16.152], [7.703, 9.546, 17.602], [4.777, 1.248, 18.874], [0.259, 6.518, 18.456], [8.869, 2.782, 21.351], [1.433, 8.091, 17.744], [3.514, 2.705, 19.267], [7.46, 4.534, 21.834], [3.819, 9.942, 19.139], [8.872, 9.782, 21.35], [0.774, 4.534, 23.356], [0.564, 4.648, 16.075], [8.895, 9.929, 19.149], [0.773, 1.033, 23.362], [6.03, 8.035, 23.36], [6.347, 9.783, 21.542], [4.873, 2.784, 22.932], [7.706, 6.316, 17.678], [2.716, 6.17, 17.539], [6.348, 6.285, 21.548], [4.88, 9.782, 22.933], [1.096, 9.784, 21.546], [3.623, 9.78, 21.352], [7.944, 8.006, 19.695], [8.873, 6.285, 21.348], [5.186, 6.543, 17.614], [2.216, 8.035, 21.835], [2.209, 1.034, 21.835], [4.885, 4.372, 19.046], [7.603, 4.575, 19.697], [1.099, 6.286, 21.54], [2.442, 4.64, 19.706], [10.123, 2.782, 22.935], [10.268, 9.044, 18.086], [7.465, 8.034, 21.836], [0.78, 8.032, 23.358], [2.536, 7.985, 19.571], [9.269, 4.224, 13.666], [2.305, 10.01, 17.74], [2.891, 5.445, 14.779], [7.309, 0.162, 14.779], [6.209, 4.012, 10.892], [6.311, 0.973, 16.901], [5.276, 4.984, 13.315], [9.239, 8.607, 15.53], [4.982, 9.405, 17.532], [1.128, 1.025, 17.682], [0.643, 0.817, 14.36], [6.599, 2.726, 14.143], [5.576, 9.346, 10.651], [1.049, 6.1, 14.963], [4.105, 9.914, 14.498], [5.938, 1.471, 9.999], [0.29, 0.758, 16.088], [4.061, 6.134, 16.064]]}, "run_times": ["melt and quench of 2 cells with the learned potential PET-MAD, 64 runs (162 atoms): 2,303 to 5,479 s each on 4 vCPUs (AMD EPYC, Intel Xeon).", "r²SCAN relaxation, 128 runs (162 atoms): 106 to 926 s each on 16 vCPUs (AMD EPYC, Intel Xeon).", "HSE06 single point, 4 runs (162 atoms): 407 to 569 s each on 16 vCPUs (AMD EPYC)."]}